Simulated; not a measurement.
{"formula": "Li4BeH6", "space_group": "Cc", "property": "band gap", "method": {"name": "HSE06, without phonons or spin–orbit coupling, but for the values that name the coupling", "program": "dft", "known_error": "In our tests on crystals other than halides to which it gave 4 to 6 eV, HSE06 missed 14 measured band gaps by 0.4 eV on average, nearly always too narrow, and 28 edges of absorption by as much, either way."}, "notes": ["HSE06's band edges were sought on its k-mesh, at points where the ground state's bands lie at or near their edges, and where its own levels pointed to a narrower gap. So a place that symmetry doesn't fix is usually taken from those bands, and is only rough.", "Coordinates of k are in the reciprocal axes of the conventional cell."], "structure": {"cell": {"a": 9.112, "b": 5.125, "c": 9.211, "beta": 112.44}, "sites": [["Li", "4a", 0, 0.0921, 0], ["Li", "4a", 0.1278, 0.3075, 0.3455], ["Li", "4a", 0.3072, 0.3757, 0.6847], ["Li", "4a", 0.346, 0.1098, 0.9927], ["Be", "4a", 0.0662, 0.2222, 0.7494], ["H", "4a", 0.1077, 0.4534, 0.6841], ["H", "4a", 0.1295, 0.26, 0.9165], ["H", "4a", 0.1387, 0.0013, 0.2106], ["H", "4a", 0.3207, 0.244, 0.505], ["H", "4a", 0.3978, 0.2944, 0.1836], ["H", "4a", 0.4473, 0.2853, 0.8818]], "relaxed_in": "r²SCAN", "starting_structure": "a calculated one from the Alexandria database"}, "values": {"band_gap_eV": 5.67, "gap_type": "indirect", "valence_top_at": "near k = (0, 0.67, 0)", "conduction_bottom_at": "Γ", "least_direct_gap_eV": 5.89, "least_direct_gap_at": "near k = (0.44, 0.05, −0.23)", "band_gap_with_spin_orbit_eV": 5.67}, "ground_state": {"method": "r²SCAN", "program": "dft", "energy_above_hull_meV_per_atom": 20, "band_gap_eV": 5.12, "magnetic_order": "none"}, "notes_on_the_results": {"notes": ["Spin–orbit coupling doesn't change the gap in r²SCAN on this structure, and so is taken not to change HSE06's."]}, "run_times": {"this_property": ["HSE06 single point with band energies (22 atoms, 24 k-points, bands at 6 k-points): 8 s on 16 vCPUs (AMD EPYC).", "r²SCAN+SOC single point with band energies (22 atoms, 64 k-points, with a search for the band edges over many further k-points): 23 s on 16 vCPUs (Intel Xeon).", "Together these used 8.3 vCPU-minutes.", "Of these, the runs added for a study of the band edges with spin–orbit coupling (methods run: r²SCAN+SOC) used 6.1 vCPU-minutes.", "A calculation may also rest on runs that weren't added for it."]}}